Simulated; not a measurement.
{"formula": "C10H16Cl4Se", "space_group": "C2/c", "property": "electric field gradients and quadrupole couplings", "method": {"name": "r²SCAN+rVV10", "program": "dft", "known_error": "In our tests on 74 crystals, 83 quadrupole couplings of various elements lay typically 10% from the measured ones, and within 25% four times in five, though small ones can be far off."}, "notes": ["The gradients are for atoms at rest. Vzz is the tensor's principal value of largest size. A coupling is the size of eQVzz/h, for the isotope's tabulated quadrupole moment Q (Stone, IAEA, INDC(NDS)-0833, 2021). A site's number counts its element's sites in the structure's order.", "Our tests had no ²H. Where water or a CH₃, NH₃ or NH₄ group turns, a measured coupling is an average, and can be far smaller.", "The remaining notes are on the crystal's structure and ground state.", "In a crystal of molecules, the gap in r²SCAN+rVV10 was typically 35 to 45% narrower than by G₀W₀ in our tests."], "caution": "Some of these results are doubtful; see the notes after them.", "structure": {"cell": {"a": 20.424, "b": 5.931, "c": 14.697, "beta": 133.8}, "sites": [["C", "8f", 0.0558, 0.0413, 0.2063], ["C", "8f", 0.0918, 0.2547, 0.2886], ["C", "8f", 0.1048, 0.0374, 0.1606], ["C", "8f", 0.1502, 0.3748, 0.274], ["C", "8f", 0.1895, 0.1816, 0.2566], ["H", "8f", 0.0177, 0.0386, 0.3723], ["H", "8f", 0.0622, 0.1167, 0.0679], ["H", "8f", 0.0753, 0.1036, 0.7665], ["H", "8f", 0.1091, 0.4827, 0.1906], ["H", "8f", 0.1202, 0.1333, 0.6526], ["H", "8f", 0.1318, 0.2158, 0.3873], ["H", "8f", 0.2203, 0.2399, 0.2231], ["H", "8f", 0.2404, 0.0919, 0.3458], ["Se", "4e", 0, 0.4676, 0.25], ["Cl", "8f", 0.0745, 0.4827, 0.4661], ["Cl", "8f", 0.233, 0.4421, 0.905]], "relaxed_in": "r²SCAN+rVV10", "starting_structure": "a measured one from the Crystallography Open Database"}, "values": {"sites": {"C1": {"Vzz_1e21_V_per_m2": 1.54, "asymmetry": 0.4}, "C2": {"Vzz_1e21_V_per_m2": 3.63, "asymmetry": 0.39}, "C3": {"Vzz_1e21_V_per_m2": 1.01, "asymmetry": 0.95}, "C4": {"Vzz_1e21_V_per_m2": 4.35, "asymmetry": 0.37}, "C5": {"Vzz_1e21_V_per_m2": 1.22, "asymmetry": 0.63}, "H1": {"Vzz_1e21_V_per_m2": 2.76, "asymmetry": 0.04, "isotope": "2H", "quadrupole_coupling_size_MHz": 0.191, "highest_NQR_line_MHz": 0.145}, "H2": {"Vzz_1e21_V_per_m2": 2.73, "asymmetry": 0.01, "isotope": "2H", "quadrupole_coupling_size_MHz": 0.188, "highest_NQR_line_MHz": 0.142}, "H3": {"Vzz_1e21_V_per_m2": 2.76, "asymmetry": 0.04, "isotope": "2H", "quadrupole_coupling_size_MHz": 0.191, "highest_NQR_line_MHz": 0.145}, "H4": {"Vzz_1e21_V_per_m2": 2.61, "asymmetry": 0.03, "isotope": "2H", "quadrupole_coupling_size_MHz": 0.18, "highest_NQR_line_MHz": 0.137}, "H5": {"Vzz_1e21_V_per_m2": 2.8, "asymmetry": 0.02, "isotope": "2H", "quadrupole_coupling_size_MHz": 0.194, "highest_NQR_line_MHz": 0.146}, "H6": {"Vzz_1e21_V_per_m2": 2.63, "asymmetry": 0.02, "isotope": "2H", "quadrupole_coupling_size_MHz": 0.182, "highest_NQR_line_MHz": 0.137}, "H7": {"Vzz_1e21_V_per_m2": 2.78, "asymmetry": 0.02, "isotope": "2H", "quadrupole_coupling_size_MHz": 0.192, "highest_NQR_line_MHz": 0.145}, "H8": {"Vzz_1e21_V_per_m2": 2.67, "asymmetry": 0.02, "isotope": "2H", "quadrupole_coupling_size_MHz": 0.185, "highest_NQR_line_MHz": 0.14}, "Se": {"Vzz_1e21_V_per_m2": 43.5, "asymmetry": 0.77}, "Cl1": {"Vzz_1e21_V_per_m2": 22.1, "asymmetry": 0.02, "Vzz_axis": "towards a neighbouring Se", "isotope": "35Cl", "quadrupole_coupling_size_MHz": 43.6, "highest_NQR_line_MHz": 21.8}, "Cl2": {"Vzz_1e21_V_per_m2": 34.0, "asymmetry": 0.04, "Vzz_axis": "towards a neighbouring C", "isotope": "35Cl", "quadrupole_coupling_size_MHz": 67.2, "highest_NQR_line_MHz": 33.6}}}, "ground_state": {"method": "r²SCAN+rVV10", "program": "dft", "energy_above_hull_meV_per_atom": 85, "magnetic_order": "none"}, "notes_on_the_results": {"notes": ["By Löwdin's projections, Cl1's p orbital along the axis of Vzz holds 1.54 electrons, and the two across it 1.95 each on average; Cl2's p orbital along the axis of Vzz holds 1.30 electrons, and the two across it 1.96 each on average. These counts move charge from anions to cations, so they compare only between sites with like neighbours, and to about 0.03 electron. In our tests such counts followed large changes of a gradient, but not always those of about 10%.", "Where the asymmetry is near 1, Vzz's sign and axis say little."]}, "run_times": {"this_property": ["r²SCAN+rVV10 single point with electric field gradients (62 atoms, 81 k-points): 15 s on 16 vCPUs (AMD EPYC).", "r²SCAN+rVV10 single point (62 atoms, 81 k-points): 21 s on 16 vCPUs (AMD EPYC).", "Together these used 9.6 vCPU-minutes."]}}